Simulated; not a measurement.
{"formula": "BaTe3", "space_group": "Pmma", "property": "relaxed structure and formation energy", "method": {"name": "r²SCAN+rVV10", "program": "dft"}, "notes": ["A learned potential took the relaxation's first steps, and DFT finished it. No distortion of lower symmetry was looked for, except any that an order of spins or orbitals brings, so the crystal may be unstable against one.", "The values with spin–orbit coupling rest on a further run, with no atom moved. All the others leave it out.", "The hull is built from a list of measured and predicted phases of these elements, in the same method. Most of those were relaxed by a learned potential and then loosely by DFT, which in a few left the potential's cell as it was.", "A label such as Te1 counts that element's sites, in the structure's order.", "The formation energy is relative to bcc Ba and trigonal Te."], "caution": "Some of these results are doubtful; see the notes after them.", "values": {"formation_energy_eV_per_atom": -1.016, "energy_above_hull_meV_per_atom": 69, "cohesive_energy_eV_per_atom": 3.45, "band_gap_eV": 0.0, "states_at_fermi_level_per_eV_per_atom": 0.13, "unenhanced_sommerfeld_coefficient_mJ_per_K2_per_mol_of_atoms": 0.31, "density_g_per_cm3": 5.89, "volume_Å3_per_atom": 36.65, "magnetic_order": "none", "formation_energy_with_spin_orbit_eV_per_atom": -1.013, "band_gap_with_spin_orbit_eV": 0.0, "states_at_fermi_level_with_spin_orbit_per_eV_per_atom": 0.12, "dimensions_of_bonding": 3, "is_polar": false, "nearest_neighbours_Å": {"Te–Te": 3.0, "Ba–Te": 3.55}, "neighbours": {"Ba": "12 Te (8 at 3.55 to 3.68 and 4 at 4.22 Å)", "Te1": "2 Te at 3.00 Å (180° apart) and 4 Ba at 3.65 Å", "Te2": "2 Te at 3.01 Å (145° apart) and 4 Ba (2 at 3.55 and 2 at 3.68 Å)", "Te3": "4 Te (2 at 3.00 and 2 at 3.01 Å) and 4 Ba at 4.22 Å"}, "lowest_mixture_of_other_formulas": [{"formula": "BaTe2", "space_group": "I4/mcm", "share_of_atoms": 0.75, "formation_energy_eV_per_atom": -1.433, "structure_is_from": "the Materials Project"}, {"formula": "Te", "share_of_atoms": 0.25}], "energy_above_that_mixture_meV_per_atom": 59}, "structure": {"cell": {"a": 11.321, "b": 5.744, "c": 4.508}, "sites": [["Ba", "2a", 0, 0, 0], ["Te", "2d", 0, 0.5, 0.5], ["Te", "2e", 0.25, 0, 0.4771], ["Te", "2f", 0.25, 0.5, 0.2787]], "relaxed_in": "r²SCAN+rVV10", "before_relaxation": {"source": "a guess, made by putting other elements into another crystal's structure, and relaxing or resizing it with learned potentials", "space_group": "Pmma", "cell": {"a": 11.498, "b": 5.714, "c": 4.527}, "sites": [["Ba", "2a", 0, 0, 0], ["Te", "2d", 0, 0.5, 0.5], ["Te", "2e", 0.25, 0, 0.4783], ["Te", "2f", 0.25, 0.5, 0.2851]]}}, "notes_on_the_results": {"notes": ["The states at the Fermi level are averaged over about 0.1 eV. Its bands overlap so little that this average may be what gives it most of them, so they and the Sommerfeld coefficient are only rough.", "Through its 12 Te, Ba shares faces with 6 Ba, and corners with 12 Ba.", "The crystal lies 69 meV per atom above another structure of this formula, one from the Materials Project in space group P-42_1m. That structure has a formation energy of −1.085 eV per atom and 35.2 Å³ per atom, and is listed with 8 atoms in its primitive cell. On its own mesh of k-points, that structure's gap is 1.1 eV in r²SCAN+rVV10. The Materials Project or the COD lists a sample in that space group.", "No moments survive from a start with parallel spins.", "It has no gap, as the valence and conduction bands overlap, by at least 0.19 eV.", "With spin–orbit coupling it has no gap, as the valence and conduction bands overlap by at least 0.10 eV. Without it there is none, as they overlap by at least 0.19 eV. The two overlaps come from different k-points, so a change in them needn't all be the coupling's.", "Its bands, in r²SCAN+rVV10, touch or overlap only slightly, and that functional can close a real gap."], "on_the_method": {"known_error": "On compounds with a large volume per atom in our tests, it missed measured formation enthalpies by 0.06 eV per atom and volumes by 1.7% on average. Its competing phases and elements may have used any of our builds. Put on one zero, their energies agreed within 0.13 meV per atom in nine of ten, but about one magnetic run in fifty ended in another state."}}, "run_times": {"relaxation_and_ground_state": ["The learned potential PET-MAD, first guess at the structure, which DFT may not use (8 atoms): 13 s on 4 vCPUs (AMD EPYC).", "r²SCAN+rVV10 single point, 3 runs (8 atoms): from 11 s (126 k-points, light settings) to 19 s (126 k-points, spin-polarised, light settings) on 4 vCPUs (Intel Xeon), summing to 48 s.", "r²SCAN+rVV10 relaxation, 2 runs (8 atoms, 7 steps): 12 s (140 k-points) and 16 s (288 k-points) on 16 vCPUs (AMD EPYC).", "r²SCAN+rVV10 single point with band energies, 4 runs (8 atoms, 168 k-points): from 7 s (bands at 37 k-points) to 18 s (bands at 472 k-points) on 16 vCPUs (AMD EPYC), summing to 44 s.", "r²SCAN+rVV10 single point with density of states (8 atoms, 64 k-points, 512-point k-mesh for the density of states): 14 s on 16 vCPUs (AMD EPYC).", "r²SCAN+rVV10+SOC single point with density of states (8 atoms, 64 k-points, 512-point k-mesh for the density of states): 30 s on 16 vCPUs (AMD EPYC).", "r²SCAN+rVV10+SOC single point with band energies (8 atoms, 64 k-points, bands at 15 k-points): 16 s on 16 vCPUs (Intel Xeon).", "Together these used 39 vCPU-minutes."]}}